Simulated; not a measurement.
{"reaction": "MoF5(NHtBu) → MoF5 + NHtBu", "what": "Loss of NHtBu from (tert-butylamido)pentafluoromolybdenum as a radical, in the gas", "ligands": {"NHtBu": "tert-butylamido"}, "about": "Each species is calculated as one uncharged molecule in vacuum, in its lowest form found, whatever its form in a real solid, liquid or vapour. Molecules are chosen to fill series, and some have never been made.", "series": ["Loss of X from MoF5X as a radical, in the gas"], "method": {"program": "The DFT code, in Gaussian basis sets, with all electrons and scalar relativity (X2C).", "structures": "Shapes, conformers and spins were searched with the learned potential OrbMol-v2. The lowest few of each spin were then relaxed in PBE0-D3(BJ), which also gave the harmonic vibrations. That used x2c-TZVPPall on C and H, and the energies' basis on other atoms.", "energies": "Single points on those structures, each with a search for lower electronic states, in x2c-TZVPPall (quadruple zeta from K on) with added diffuse functions, and with no counterpoise correction. Open shells are unrestricted, and so is a singlet where that lowers it. Each species has the spin that is lowest in ωB97M-V, which is the main method. ωB97M(2) is a double hybrid. Its second-order term can fail badly for a partly filled d shell, above all in the first row.", "CCSD(T)": "On restricted Hartree–Fock orbitals, in x2c-TZVPPall, plus MP2's change on going to x2c-QZVPPall with added diffuse functions. Hf to Hg instead have cc-pwCVTZ-PP and cc-pwCVQZ-PP, with core potentials. The valence is correlated, with any shells just under it, and the rest is frozen. It isn't extrapolated to a complete basis.", "thermal_terms": "An ideal gas at 1 bar, of rigid rotors with PBE0-D3(BJ)'s unscaled harmonic vibrations. The entropy of modes under about 100 cm⁻¹ is damped by Grimme's formula. Only one conformer counts, so entropies and free energies of floppy molecules are rough. All the methods share these terms, and the spin–orbit shift.", "charges_and_bond_orders": "Intrinsic charges and spin populations come from the DFT code's own form of intrinsic atomic orbitals, and bond orders are Wiberg–Mayer indices in similar orbitals.", "spin_orbit_coupling": "Its shift is that of self-consistent two-component PBE0, in a triple-zeta basis with spin–orbit core potentials on heavy atoms. A light degenerate radical has its first-order lowering instead, and a free F, Cl or Br atom has its hydride's shift plus that lowering (an atom's from the DFT code's built-in PBE atom)."}, "check_against_measurements": "This reaction counts as unchecked, as the check had too few cases like it. On 30 measured transition metals' bond enthalpies (nearly all to F, Cl or methyl, and none of them to Zr or Hf), ωB97M-V is off by a mean of 18 kJ/mol (4.8%), and passes the marks that were set beforehand.", "check_of_the_search": "Of 139 random reactions that were searched again, with 2.5 times the effort and other random starts, 0 of 263 species and 2 of 32 saddles came out over 4 kJ/mol lower. The largest fall in a barrier was 41 kJ/mol (13%). The reaction enthalpies moved by a mean of 0.1 kJ/mol (0.04%). That leaves out 1 whose repeat hadn't ended.", "doubts": ["Some of these results are doubtful; see the notes after them."], "products_less_reactants": {"enthalpy_at_298_K_kJ_per_mol": {"ωB97M-V": 194.0, "PBE0-D3(BJ)": 204.4, "r²SCAN-D4": 232.5, "ωB97M(2)": 226.6, "CCSD(T)": 229.6}, "agreement": "The 5 values agree on its sign. They span 38 kJ/mol, or 20% of ωB97M-V's.", "its_parts_kJ_per_mol": {"ωB97M-V electronic energy": 207.9, "spin–orbit shift": -1.2, "PBE0-D3(BJ) zero-point energy": -15.5, "heating to 298 K": 2.8}, "PBE0-D3(BJ)_entropy_at_298_K_J_per_mol_K": 211, "ωB97M-V_Gibbs_energy_at_1_bar_kJ_per_mol": {"298 K": 131, "500 K": 87, "700 K": 44}, "D3(BJ)_dispersion's_part_of_PBE0's_value_kJ_per_mol": 18.7}, "the_broken_bond_in_PBE0-D3(BJ)": {"ligand": "NHtBu", "distances_Å": {"Mo–N": 1.912}, "bond_order": 1.19, "relaxed_force_constant_N_per_m": 376, "ligand's_intrinsic_charge_e": 0.02, "ligand's_Bader_charge_e": -0.13, "electronic_energy_to_part_the_unrelaxed_fragments_kJ_per_mol": 329, "their_relaxation_afterwards_kJ_per_mol": {"the rest": -95, "the ligand": -15}}, "ceilings_on_the_rate": {"method": "A rough ceiling, as no path was searched: the equilibrium constant, times the rate at which the two products would rejoin if every collision of hard spheres 5 Å across did so, and at most kT/h. A barrier to rejoining, a change of spin or the need to line up makes the real rate lower, perhaps by powers of ten. It's the forward rate alone, in the high-pressure limit, so a small molecule at a reactor's pressure can be far slower, and a surface far faster. The rates aren't checked against measurements, and an error of 10 kJ/mol changes one 8-fold at 300 °C. The methods share their entropies, whose error can be tenfold too, and isn't in the spread.", "200 °C": {"log10_of_the_rate_per_s": {"ωB97M-V": -0.5, "PBE0-D3(BJ)": -1.7, "r²SCAN-D4": -4.8, "ωB97M(2)": -4.1, "CCSD(T)": -4.5}, "spread_across_methods_in_powers_of_ten": 4.2, "in_ωB97M-V": {"set_by": "the products' parting", "ΔH_kJ_per_mol": 193, "log10_of_the_prefactor_of_exp(−ΔH/RT)_per_s": 20.7}}, "300 °C": {"log10_of_the_rate_per_s": {"ωB97M-V": 3.2, "PBE0-D3(BJ)": 2.2, "r²SCAN-D4": -0.3, "ωB97M(2)": 0.2, "CCSD(T)": -0.1}, "spread_across_methods_in_powers_of_ten": 3.5, "in_ωB97M-V": {"set_by": "the products' parting", "ΔH_kJ_per_mol": 192, "log10_of_the_prefactor_of_exp(−ΔH/RT)_per_s": 20.6}}, "400 °C": {"log10_of_the_rate_per_s": {"ωB97M-V": 5.8, "PBE0-D3(BJ)": 5.0, "r²SCAN-D4": 2.8, "ωB97M(2)": 3.3, "CCSD(T)": 3.0}, "spread_across_methods_in_powers_of_ten": 3.0, "in_ωB97M-V": {"set_by": "the products' parting", "ΔH_kJ_per_mol": 191, "log10_of_the_prefactor_of_exp(−ΔH/RT)_per_s": 20.6}}}, "species": [{"species": "MoF5(NHtBu)", "name": "(tert-butylamido)pentafluoromolybdenum", "formula": "C4H10F5MoN", "spin": "singlet", "starts_relaxed": {"by the learned potential": 32, "by DFT, until clearly higher": 2}, "in_PBE0-D3(BJ)": {"bonds_to_the_centre": [{"ligand": "F", "count": 4, "distances_Å": {"Mo–F": 1.844}, "bond_order": 0.77, "relaxed_force_constant_N_per_m": 352, "ligand's_intrinsic_charge_e": -0.44}, {"ligand": "F", "count": 1, "distances_Å": {"Mo–F": 1.829}, "bond_order": 0.8, "relaxed_force_constant_N_per_m": 422, "ligand's_intrinsic_charge_e": -0.42}, {"ligand": "NHtBu", "count": 1, "distances_Å": {"Mo–N": 1.912}, "bond_order": 1.19, "relaxed_force_constant_N_per_m": 376, "ligand's_intrinsic_charge_e": 0.02}], "angles_degrees": {"F–Mo–F": [85, 96, 108, 163, 167], "F–Mo–N": [79, 88, 97, 164]}, "centre's_charge_e": {"intrinsic": 2.19, "Bader": 3.1}, "dipole_moment_D": 5.58, "highest_filled_level_eV": -8.66, "orbital_gap_eV": 4.27, "zero_point_energy_kJ_per_mol": 396.4, "entropy_at_298_K_J_per_mol_K": 483, "strongest_harmonic_infrared_bands_[cm⁻¹,km/mol]": [[666, 117], [700, 259], [711, 222], [726, 275], [1211, 63]], "atoms_Å": "Mo 0.000 0.000 0.000; F -0.765 -0.049 1.677; F 1.642 0.654 0.539; F 0.700 -1.657 0.446; F 0.562 0.415 -1.690; F -1.325 -0.970 -0.845; C -1.964 3.842 -0.163; C -1.089 2.821 -0.883; C 0.275 3.434 -1.187; C -1.782 2.356 -2.160; N -0.924 1.674 0.035; H -1.490 4.180 0.761; H -2.121 4.713 -0.799; H -2.943 3.419 0.075; H 0.776 3.738 -0.266; H 0.918 2.736 -1.717; H 0.137 4.318 -1.812; H -2.746 1.901 -1.933; H -1.176 1.633 -2.702; H -1.951 3.217 -2.809; H -1.422 1.829 0.904"}}, {"species": "MoF5", "name": "molybdenum pentafluoride", "formula": "F5Mo", "spin": "doublet", "⟨S²⟩_in_ωB97M-V": 0.752, "starts_relaxed": {"by the learned potential": 16, "by DFT, until clearly higher": 6}, "in_PBE0-D3(BJ)": {"bonds_to_the_centre": [{"ligand": "F", "count": 2, "distances_Å": {"Mo–F": 1.809}, "bond_order": 0.88, "relaxed_force_constant_N_per_m": 308, "ligand's_intrinsic_charge_e": -0.41}, {"ligand": "F", "count": 2, "distances_Å": {"Mo–F": 1.863}, "bond_order": 0.75, "relaxed_force_constant_N_per_m": 431, "ligand's_intrinsic_charge_e": -0.48}, {"ligand": "F", "count": 1, "distances_Å": {"Mo–F": 1.789}, "bond_order": 0.9, "relaxed_force_constant_N_per_m": 513, "ligand's_intrinsic_charge_e": -0.38}], "angles_degrees": {"F–Mo–F": [89, 90, 91, 111, 124, 178]}, "centre's_charge_e": {"intrinsic": 2.16, "Bader": 2.9}, "centre's_intrinsic_spin_population": 0.84, "dipole_moment_D": 0.72, "highest_filled_level_eV": -8.03, "orbital_gap_eV": 3.21, "zero_point_energy_kJ_per_mol": 29.0, "entropy_at_298_K_J_per_mol_K": 363, "strongest_harmonic_infrared_bands_[cm⁻¹,km/mol]": [[218, 48], [236, 8], [660, 242], [703, 349], [776, 226]], "atoms_Å": "Mo 0.000 0.000 0.000; F -1.335 -0.711 -0.993; F 1.244 -0.888 -1.066; F 0.786 1.570 -0.342; F -1.269 0.837 1.077; F 0.437 -1.081 1.383"}}, {"species": "NHtBu", "name": "tert-butylaminyl radical", "formula": "C4H10N", "smiles": "CC(C)(C)[NH]", "spin": "doublet", "⟨S²⟩_in_ωB97M-V": 0.754}], "notes_on_the_results": {"doubts": ["ωB97M-V's reaction energy is 36 kJ/mol below CCSD(T)'s 243 (both electronic), so the main value is unsure."]}, "run_times": ["search over shapes, conformers and spins, with the learned potential OrbMol-v2, 3 runs (6 to 21 atoms): 18 to 216 s each on 4 vCPUs (AMD EPYC, Intel Xeon).", "PBE0-D3(BJ) relaxations and vibrations, in the DFT code (21 atoms): 434 s on 8 vCPUs (AMD EPYC).", "single points in four functionals, with PBE0's charges and bond orders, in the DFT code (21 atoms): 229 s on 8 vCPUs (AMD EPYC).", "PBE0-D3(BJ) relaxations and vibrations, in the DFT code, 2 runs (6 to 15 atoms): 48 to 1,062 s each on 4 vCPUs (AMD EPYC).", "single points in four functionals, with PBE0's charges and bond orders, in the DFT code, 2 runs (6 to 15 atoms): 65 to 83 s each on 4 vCPUs (AMD EPYC).", "PBE0 single points without and with spin–orbit coupling, in the DFT code (21 atoms): 20 s on 8 vCPUs (AMD EPYC).", "CCSD(T) in a triple-zeta basis, and MP2 in a quadruple-zeta one, in the DFT code (21 atoms): 44 s on one H200.", "PBE0 single points without and with spin–orbit coupling, in the DFT code, 2 runs (6 to 15 atoms): 39 to 109 s each on 4 vCPUs (AMD EPYC).", "CCSD(T) in a triple-zeta basis, and MP2 in a quadruple-zeta one, in the DFT code (6 atoms): 428 s on 8 vCPUs (AMD EPYC).", "CCSD(T) in a triple-zeta basis, and MP2 in a quadruple-zeta one, in the DFT code (15 atoms): 133 s on 16 vCPUs (AMD EPYC).", "PBE0-D3(BJ) single points of the two unrelaxed fragments, in the DFT code (6 atoms): 10 s on 8 vCPUs (AMD EPYC)."]}